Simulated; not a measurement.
{"formula": "Ta2Pd6Pt", "space_group": "C2/m", "property": "electric field gradients and quadrupole couplings", "method": {"name": "r²SCAN", "program": "our DFT code", "known_error": "These runs use's own PAW data, which differ from the ground state's."}, "notes": ["The gradients are for atoms at rest. Vzz is the tensor's principal value of largest size. A coupling is the size of eQVzz/h, for the isotope's tabulated quadrupole moment Q (Stone, IAEA, INDC(NDS)-0833, 2021). A site's number counts its element's sites in the structure's order.", "Spin–orbit coupling is left out, which can move the gradients at and beside Ta and Pt. In our tests it moved some heavy elements' by next to nothing, and Bi's in Bi₂Se₃ by over half.", "We haven't compared a gradient at Pt with measurement, so the known error doesn't cover it."], "caution": "Some of these results are doubtful; see the notes after them.", "structure": {"cell": {"a": 11.931, "b": 3.869, "c": 6.319, "beta": 108.59}, "sites": [["Ta", "4i", 0.4399, 0, 0.6774], ["Pd", "4i", 0.104, 0, 0.663], ["Pd", "4i", 0.2205, 0, 0.3375], ["Pd", "4i", 0.3353, 0, 0.9988], ["Pt", "2a", 0, 0, 0]], "relaxed_in": "r²SCAN", "starting_structure": "a calculated one from the Alexandria database"}, "values": {"sites": {"Ta": {"Vzz_1e21_V_per_m2": -2.69, "asymmetry": 0.97, "isotope": "181Ta", "quadrupole_coupling_size_MHz": 206, "highest_NQR_line_MHz": 39.8}, "Pd1": {"Vzz_1e21_V_per_m2": 7.52, "asymmetry": 0.9, "isotope": "105Pd", "quadrupole_coupling_size_MHz": 120, "highest_NQR_line_MHz": 32.3}, "Pd2": {"Vzz_1e21_V_per_m2": -4.56, "asymmetry": 0.5, "isotope": "105Pd", "quadrupole_coupling_size_MHz": 72.8, "highest_NQR_line_MHz": 20.9}, "Pd3": {"Vzz_1e21_V_per_m2": -3.9, "asymmetry": 0.72, "isotope": "105Pd", "quadrupole_coupling_size_MHz": 62.3, "highest_NQR_line_MHz": 17.3}, "Pt": {"Vzz_1e21_V_per_m2": -18.9, "asymmetry": 0.53, "Vzz_axis": "along a"}}}, "ground_state": {"method": "r²SCAN", "program": "our DFT code", "energy_above_hull_meV_per_atom": 64, "magnetic_order": "none"}, "notes_on_the_results": {"notes": ["By Löwdin's projections in our DFT code, Pt's d orbitals hold 8.95 electrons, and dxy + dx²−y² − (dxz + dyz)/2 − dz² is −0.12, with z along the axis of Vzz. These counts move charge from anions to cations, so they compare only between sites with like neighbours, and to about 0.03 electron. A positive imbalance makes Vzz more positive, but uneven p orbitals, which aren't counted, often outweigh it.", "The gradient at Pd1, Pd2, Pd3 and Pt is what is left of large parts that cancel. In our repeats of gradients over 0.3 × 10²¹ V/m² that passed our other checks, our DFT code's and VASP's sizes differed by over a quarter at 3 of 36 sites of Pd.", "At Ta, Pd1, Pd2 and Pd3, a coarser mesh of k-points may change the gradient by up to a quarter, or by 0.04 × 10²¹ V/m² where it is small.", "Where the asymmetry is near 1, Vzz's sign and axis say little."]}, "run_times": {"this_property": ["Our DFT code, r²SCAN single point with electric field gradients (9 atoms, 3,087 k-points): 94 s on 16 vCPUs (Intel Xeon).", "Our DFT code, r²SCAN single point with electric field gradients on a coarser k-mesh as a check (9 atoms, 1,470 k-points): 2.6 min on 4 vCPUs (Intel Xeon).", "Our DFT code, r²SCAN single point (9 atoms, 720 k-points): 33 s on 16 vCPUs (Intel Xeon).", "Together these used 44 vCPU-minutes."]}}